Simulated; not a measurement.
{"formula": "AgMg2InSe4", "space_group": "I-42m", "property": "large polarons", "method": {"name": "r²SCAN+rVV10, by Fröhlich's model and Feynman's solution of it, from the band masses, the Born charges and the vibrations at Γ, with the response to a field in r²SCAN", "program": "dft", "known_error": "In our tests on six simple semiconductors and halides, the electrons' coupling lay within 20% of the value that follows from measurements in five (listed by Devreese, arXiv:cond-mat/0004497) and was half of it in CuCl (whose measured phonon we took from memory), and holes, edges of d or f bands and compounds of Pb, Bi or Po weren't tested."}, "notes": ["Spin–orbit coupling is left out. Where an edge is made of the levels of In or Se, other than s levels, it can change that carrier's mass severalfold, and the other values change with the mass.", "Masses are in electron masses, at the polar phonons' energy from each band edge, and α is the Fröhlich coupling. The model leaves out short-range forces, which can trap a carrier whatever its α.", "The remaining notes are on the crystal's structure and ground state.", "r²SCAN+rVV10 puts Cu's and Ag's filled d levels too high, so such a compound's gap is typically 0.6 to 1.1 eV too narrow, and can close."], "values": {"electron_frohlich_coupling": 0.479, "electron_polaron_binding_meV": 15, "electron_polaron_mass_m_e": 0.19, "hole_frohlich_coupling": 1.17, "hole_polaron_binding_meV": 37, "hole_polaron_mass_m_e": 1.3, "mean_longitudinal_polar_phonon_meV": 31}, "structure": {"cell": {"a": 6.045, "c": 11.727}, "sites": [["Ag", "2a", 0, 0, 0], ["Mg", "4d", 0, 0.5, 0.25], ["In", "2b", 0, 0, 0.5], ["Se", "8i", 0.2457, 0.2457, 0.3709]], "relaxed_in": "r²SCAN+rVV10", "starting_structure": "a calculated one from the Alexandria database"}, "ground_state": {"method": "r²SCAN+rVV10", "program": "dft", "energy_above_hull_meV_per_atom": 17, "magnetic_order": "none"}, "notes_on_the_results": {"notes": ["ε∞ is 5.61 and ε₀ is 8.10, and 1/ε∞ − 1/ε₀, as a mean over directions, is 0.0547. The longitudinal polar modes that screen most lie between 18 and 39 meV.", "Electrons, at Γ: the conductivity mass is 0.17, and α uses ⟨√m⟩² = 0.17. Summed over the polar modes, α is 0.48, and with a mean phonon of 31 meV the length √(ħ/2mω) is 27.0 Å. The polaron is bound by 15.0 meV, and its mass is 0.19.", "Holes, at Γ: the conductivity mass is 1.0, and α uses ⟨√m⟩² = 0.99, over 2 bands. Summed over the polar modes, α is 1.17, and with a mean phonon of 31 meV the length √(ħ/2mω) is 11.1 Å. The polaron is bound by 36.8 meV, and its mass is 1.3. With the band's anisotropy, the coupling adds to the polaron's mass, to first order, as α = 1.36 would in a round band. By direction and band, the masses run from about 0.17 to 7.2 or more, so one mass stands for them only roughly. The band is no ellipsoid, and by a rough estimate its warping could change the polaron's mass by a tenth to a fifth.", "Each band within 0.12 eV of an edge is calculated out to 0.4 Å⁻¹ from it, and interpolated smoothly between the calculated directions. The conductivity mass is from the carriers' mean squared speed in those bands, by Boltzmann's weights. Their kT is set to two fifths of the phonons' energy, so that a parabolic band's current would be carried at that energy.", "For the coupling and the range of masses, a band is taken as a parabola in each direction, which understates α and the polaron's mass where it flattens further out. Where it doesn't reach the phonons' energy, the parabola is fitted where it comes nearest to that, and is rough. In the coupling, a split-off band counts by its Boltzmann factor at 300 K, or is left out if it's over 0.04 eV away and flat in some direction. A polaron's mass is the conductivity mass times the factor that Feynman's whole solution gives for the ellipsoid that best fits its band."]}, "run_times": {"this_property": ["r²SCAN+rVV10 finite-difference Γ-point phonons with their ground state (8 atoms, 75 k-points): 2.7 min on 16 vCPUs (Intel Xeon).", "r²SCAN DFPT permittivity and Born charges with their ground state (8 atoms, 75 k-points, 192-point k-mesh for the field's response in a reduced basis): 6.2 min on 4 vCPUs (AMD EPYC).", "r²SCAN+rVV10 single point with band energies (8 atoms, 75 k-points, bands at 49 k-points): 25 s on 4 vCPUs (AMD EPYC).", "Together these used 70 vCPU-minutes."]}}